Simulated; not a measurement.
{"formula": "Sc3Ir4Al", "space_group": "Pmmm", "property": "relaxed structure and formation energy", "method": {"name": "r²SCAN", "program": "our DFT code", "known_error": "On alloys and other crystals with few anions or none in our tests, it missed measured formation enthalpies by 0.05 eV per atom and volumes by 1.5% on average. Its competing phases and elements may have used one too. Put on one zero, their energies agreed within 0.13 meV per atom in nine of ten, but about one magnetic run in fifty ended in another state."}, "notes": ["A learned potential took the relaxation's first steps, and DFT finished it. No distortion of lower symmetry was looked for, except any that an order of spins or orbitals brings, so the crystal may be unstable against one.", "The values with spin–orbit coupling rest on a further run, with no atom moved. All the others leave it out. In our tests on six compounds, our DFT code and VASP differed by 0.01 eV per atom on average in the coupling's effect on the formation energy.", "The hull is built from a list of measured and predicted phases of these elements, in the same method. Most of those were relaxed by a learned potential and then loosely by DFT, which in a few left the potential's cell as it was.", "In our tests the cohesive energies of 22 transition metals missed by 0.4 eV per atom on average, and a compound carries its elements' errors in proportion.", "The states at the Fermi level are averaged over about 0.1 eV.", "A label such as Sc1 counts that element's sites, in the structure's order.", "The formation energy is relative to hcp Sc (ferromagnetic in r²SCAN, unlike the real metal; the moments lower it by about 40 meV per atom), fcc Ir and fcc Al.", "Our list of phases has no other structure of this formula, so none was compared."], "values": {"formation_energy_eV_per_atom": -1.083, "energy_above_hull_meV_per_atom": 26, "cohesive_energy_eV_per_atom": 6.6, "band_gap_eV": 0.0, "states_at_fermi_level_per_eV_per_atom": 0.09, "unenhanced_sommerfeld_coefficient_mJ_per_K2_per_mol_of_atoms": 0.21, "density_g_per_cm3": 12.27, "volume_Å3_per_atom": 15.75, "magnetic_order": "none", "formation_energy_with_spin_orbit_eV_per_atom": -1.061, "band_gap_with_spin_orbit_eV": 0.0, "states_at_fermi_level_with_spin_orbit_per_eV_per_atom": 0.1, "dimensions_of_bonding": 3, "is_polar": false, "nearest_neighbours_Å": {"Ir–Al": 2.65, "Sc–Ir": 2.69}, "neighbours": {"Sc1": "8 Ir (4 at 2.74 and 4 at 2.81 Å) and 6 Sc (2 at 3.18 and 4 at 3.19 Å)", "Sc2": "8 Ir (2 at 2.69, 4 at 2.74 and 2 at 2.78 Å), 2 Al at 3.11 Å and 4 Sc (2 at 3.18 and 2 at 3.19 Å)", "Ir1": "8 Sc (4 at 2.74 and 4 at 2.78 Å) and 6 Ir (2 at 3.18 and 4 at 3.22 Å)", "Ir2": "4 Sc at 2.69 Å, 4 Al at 2.74 Å and 6 Ir (4 at 3.08 and 2 at 3.18 Å)", "Ir3": "2 Al at 2.65 Å, 6 Sc (4 at 2.74 and 2 at 2.81 Å) and 6 Ir (2 at 3.08, 2 at 3.18 and 2 at 3.22 Å)", "Al": "8 Ir (4 at 2.65 and 4 at 2.74 Å) and 4 Sc at 3.11 Å"}, "shortest_distances_of_other_pairs_Å": {"Al–Al": 3.18}, "lowest_mixture_of_other_formulas": [{"formula": "ScIr", "space_group": "Pm-3m", "share_of_atoms": 0.5, "formation_energy_eV_per_atom": -1.122, "structure_is_from": "the Materials Project"}, {"formula": "ScIr2Al", "space_group": "Fm-3m", "share_of_atoms": 0.5, "formation_energy_eV_per_atom": -1.095, "structure_is_from": "the Materials Project"}], "energy_above_that_mixture_meV_per_atom": 26}, "structure": {"cell": {"a": 3.178, "b": 4.454, "c": 8.899}, "sites": [["Sc", "1a", 0, 0, 0], ["Sc", "2r", 0, 0.5, 0.2562], ["Ir", "1f", 0.5, 0.5, 0], ["Ir", "1h", 0.5, 0.5, 0.5], ["Ir", "2s", 0.5, 0, 0.2611], ["Al", "1c", 0, 0, 0.5]], "relaxed_in": "r²SCAN", "before_relaxation": {"source": "a calculated one from the Alexandria database", "space_group": "Pmmm", "cell": {"a": 3.194, "b": 4.486, "c": 8.947}, "sites": [["Sc", "1a", 0, 0, 0], ["Sc", "2r", 0, 0.5, 0.2559], ["Ir", "1f", 0.5, 0.5, 0], ["Ir", "1h", 0.5, 0.5, 0.5], ["Ir", "2s", 0.5, 0, 0.2613], ["Al", "1c", 0, 0, 0.5]]}}, "notes_on_the_results": {"notes": ["The relaxed crystal is itself among the listed phases, one from Alexandria.", "No lower state came from starting with parallel spins.", "It has no gap, as the valence and conduction bands overlap, by at least 0.45 eV.", "With spin–orbit coupling it has no gap, as the valence and conduction bands overlap by at least 0.32 eV. Without it there is none, as they overlap by at least 0.45 eV. The two overlaps come from different k-points, so a change in them needn't all be the coupling's."]}, "run_times": {"relaxation_and_ground_state": ["The learned potential PET-MAD, first guess at the structure, which DFT may not use (8 atoms): 15 s on 4 vCPUs (AMD EPYC).", "Our DFT code, r²SCAN single point, 5 runs (8 atoms): from 7 s (252 k-points, light settings) to 23 s (704 k-points) on 4 vCPUs (AMD EPYC), summing to 72 s.", "Our DFT code, r²SCAN relaxation (8 atoms, 288 k-points, 6 steps): 10 s on 16 vCPUs (AMD EPYC).", "Our DFT code, r²SCAN single point with band energies, 2 runs (8 atoms, 378 k-points): 10 s (bands at 308 k-points) and 28 s (bands at 945 k-points) on 16 vCPUs (AMD EPYC).", "Our DFT code, r²SCAN single point with band energies, 2 runs (8 atoms, 378 k-points): 14 s (bands at 25 k-points) and 14 s (bands at 7 k-points) on 4 vCPUs (AMD EPYC).", "Our DFT code, r²SCAN single point with density of states (8 atoms, 180 k-points, 1,440-point k-mesh for the density of states): 10 s on 16 vCPUs (AMD EPYC).", "Our DFT code, r²SCAN+SOC single point with density of states (8 atoms, 180 k-points, 1,440-point k-mesh for the density of states): 67 s on 16 vCPUs (AMD EPYC).", "Our DFT code, r²SCAN+SOC single point with band energies (8 atoms, 180 k-points, bands at 14 k-points): 19 s on 16 vCPUs (AMD EPYC).", "Together these used 46 vCPU-minutes."]}}